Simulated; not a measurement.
{"formula": "YbBi2O4Cl", "space_group": "P4/mmm", "property": "effective masses", "method": {"name": "r²SCAN without spin–orbit coupling or phonons, as the bare bands' conductivity masses, averaged over each edge's carriers at 300 K", "program": "The DFT code and BoltzTraP2 26.3.1"}, "notes": ["A carrier's mass is the harmonic mean over directions.", "The distance to the next band is the least at one k-point, among the states within 0.1 eV of the edge.", "The masses are averaged over magnetic domains.", "Spin–orbit coupling on its heavy atoms can change the masses markedly.", "The moments are held in their order, which a real crystal may have lost at 300 K. Another order, even of nearly the same energy, can halve or double a heavy mass.", "Values are capped at 50 mₑ. A heavier mass is only rough, and the interpolation's noise can make it far too light.", "The remaining notes are on the crystal's structure and ground state.", "r²SCAN binds trivalent Yb too weakly, by about 0.6 eV for each Yb atom beyond its usual error, and divalent YbCl₂ by 0.4, in our tests against measurement. It also puts Yb's filled 4f levels too high, which narrows the gap of a compound of divalent Yb or closes it.", "Beside the open 4f shell of trivalent Ce, Eu or Yb, the gap in r²SCAN usually opens at the 4f levels, and was 4 to 8 times too narrow in our tests on five oxides.", "With spin–orbit coupling a gap in r²SCAN is usually too narrow, so it needn't be nearer the real one than the gap without.", "r²SCAN can choose the wrong magnetic order, or give one to a crystal that really has none."], "caution": "Some of these results are doubtful; see the notes after them.", "values": {"electron_mass_mₑ": 33, "electron_masses_by_direction_mₑ": {"in the ab plane": 23, "along c": "over 50"}, "electron_density_of_states_mass_mₑ": 15, "effective_density_of_conduction_states_at_300_K_per_cm3": 1.5e+21, "distance_to_the_next_conduction_band_of_its_spin_eV": 0.81, "hole_mass_mₑ": 5.6, "hole_masses_by_direction_mₑ": {"in the ab plane": 7.9, "along c": 3.6}, "hole_density_of_states_mass_mₑ": 7.3, "effective_density_of_valence_states_at_300_K_per_cm3": 4.9e+20, "distance_to_the_next_valence_band_of_its_spin_eV": 0.04}, "structure": {"cell": {"a": 3.835, "c": 8.955}, "sites": [["Yb", "1a", 0, 0, 0], ["Bi", "2h", 0.5, 0.5, 0.2762], ["O", "4i", 0, 0.5, 0.1511], ["Cl", "1b", 0, 0, 0.5]], "relaxed_in": "r²SCAN", "starting_structure": "a measured one from the Crystallography Open Database"}, "ground_state": {"method": "r²SCAN", "program": "dft", "energy_above_hull_meV_per_atom": 0, "magnetic_order": "antiferromagnetic"}, "notes_on_the_results": {"notes": ["Electrons: 23.4 mₑ in the ab plane and 160 along c, with a harmonic mean of 32.6. Their density-of-states mass, with all bands and valleys, is 15.1 mₑ. At the edge's own wavevector, the next band of its spin lies 1.37 eV higher. Among the states within 0.1 eV of the edge, that vertical distance falls to about 0.81 eV.", "The gap of these bands, 0.94 eV, is well under HSE06's, 2.47, so their edges may be other states than the real ones, or have other shapes.", "The magnetic cell is twice as large as the crystal's primitive cell. That folds the bands, so the next band can be the same one, brought from another wavevector."], "on_the_method": {"known_error": "We have no test on magnets or on bands as narrow as its electrons' and holes', whose masses depend strongly on the functional, and whose real carriers often hop as small polarons."}}, "run_times": {"this_property": ["r²SCAN single point with band energies, 5 runs (16 atoms, 192 k-points, spin-polarised): from 27 s (bands at 46 k-points) to 64 s (bands at 320 k-points) on 16 vCPUs (AMD EPYC), summing to 4.0 min.", "BoltzTraP2, band interpolation and Boltzmann transport (16 atoms, 12 bands, 328 irreducible k-points): 5 s on 4 vCPUs (AMD EPYC).", "Together these used 64 vCPU-minutes."]}}